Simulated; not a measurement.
{"formula": "HoPt2Si", "space_group": "Pnma", "property": "surface energy and work function", "of": {"face": "(1 0 0)", "termination": "Ho, with Si at 0.69 Å beneath it as cut"}, "method": {"name": "r²SCAN on a slab", "program": "our DFT code", "known_error": "In our r²SCAN tests, work functions were 0.2 eV too low on average and up to 0.7 (37 faces of 16 crystals), and five elements' mean surface energies within 21% of measurement; compounds' are untested."}, "notes": ["The surface stress is rough: in our test on one face of a metal, it went from 0.8 to 1.9 N/m with the mesh and the thickness.", "The cut breaks 21.1 Ho–Pt (2.97 to 3.12 Å), 10.5 Ho–Si (2.94 to 2.95 Å), 10.5 Pt–Si (2.60 Å) and 5.3 Pt–Pt (2.90 Å) bonds per nm², for the two new faces together.", "The slab is bare and stoichiometric. A learned potential (PET-OMat) chose its cut and starting positions, from which r²SCAN relaxed it. A reconstruction may have been missed, and no other thickness was tried.", "The values leave out spin–orbit coupling.", "The remaining notes are on the crystal's structure and ground state.", "Ho is calculated as trivalent, with its 4f electrons held in the core, so their moment and levels are left out. Its PAW file is pslibrary's, regenerated with an added f projector that was set by agreement with VASP.", "The ground state's values with spin–orbit coupling are our DFT code's without it, plus the changes that VASP finds in r²SCAN, since our DFT code can't add it with our PAW files that hold 4f electrons in the core."], "values": {"surface_energy_J_per_m2": 1.63, "work_function_eV": 2.92, "tensile_surface_stress_averaged_over_directions_N_per_m": 1.8, "outer_atoms_move_out_from_slab_middle_A": {"Ho": -0.24}}, "structure": {"cell": {"a": 7.257, "b": 6.917, "c": 5.489}, "sites": [["Ho", "4c", 0.0262, 0.25, 0.1376], ["Pt", "8d", 0.1815, 0.0507, 0.5908], ["Si", "4c", 0.3792, 0.25, 0.8632]], "relaxed_in": "r²SCAN", "starting_structure": "a calculated one from the Materials Project", "slab": {"atoms": 32, "thickness_A": 14.5, "surface_cell": {"a": 5.49, "b": 6.92, "gamma": 90.0}}}, "ground_state": {"method": "r²SCAN", "program": "our DFT code", "energy_above_hull_meV_per_atom": 0, "magnetic_order_without_4f_moments": "none"}, "run_times": {"this_property": ["The learned potential PET-OMat, first guess at the structure, which DFT may not use (16 atoms): 13 s on 4 vCPUs (AMD EPYC).", "The learned potential PET-OMat, screening and relaxations of candidate slabs, 3 runs (at most 112 atoms): from 61 s (1 face) to 3.6 min (13 faces) on 16 vCPUs (AMD EPYC), summing to 5.8 min.", "Our DFT code, r²SCAN relaxation in a fixed cell, 4 runs (cell with vacuum): from 69 s (32 atoms, 42 k-points, 4 steps) to 3.5 min (48 atoms, 24 k-points, 6 steps) on 16 vCPUs (Intel Xeon), summing to 8.4 min.", "Our DFT code, r²SCAN single point, 7 runs: from 26 s (16 atoms, 720 k-points) to 3.0 min (32 atoms, 80 k-points, cell with vacuum) on 16 vCPUs (Intel Xeon), summing to 11 min.", "Together these used 6.7 vCPU-hours.", "These runs were for 4 cuts of its faces together."]}}